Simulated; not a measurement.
{"formula": "Mg4TeSe3", "space_group": "R3m", "property": "infrared spectrum", "method": {"name": "r²SCAN+rVV10, from the harmonic vibrations at Γ and the Born charges, with the response to a field in r²SCAN", "program": "dft", "known_error": "In our tests of r²SCAN on 200 measured infrared and Raman lines of 41 crystals, half of the frequencies were within 1.6% and nine in ten within 7%, soft ones worst, but no intensity was compared with a measurement."}, "notes": ["By symmetry, the optical modes are 7A1 + 7E, seen in both Raman and infrared spectra.", "Only a few kinds of bond are examined in naming a mode's motion, so it may also stretch others.", "The lines are at their harmonic, transverse frequencies. Stability away from Γ wasn't calculated. Intensities are areas, averaged over directions and for a mole of the formula as it's written. A relative one has the largest as 100. Brackets give the direction of the field that is absorbed. Only the main shares of the kinetic energy are given.", "The values leave out spin–orbit coupling.", "The remaining notes are on the crystal's structure and ground state.", "The gap in r²SCAN+rVV10 is typically 20 to 30% too narrow, by our tests.", "With spin–orbit coupling a gap in r²SCAN+rVV10 is usually too narrow, so it needn't be nearer the real one than the gap without."], "values": {"infrared_active_lines": 14, "strongest_line_cm-1": 265, "its_intensity_km_per_mol": 837, "total_intensity_km_per_mol": 2222, "highest_polar_longitudinal_frequency_cm-1": 339, "lines": [{"frequency_cm-1": 35, "symmetry": "E (⊥ c)", "relative_intensity": 0, "raman_active": true, "kinetic_energy": "Te 49%, Se 32%, Mg 19%"}, {"frequency_cm-1": 43, "symmetry": "E (⊥ c)", "relative_intensity": 0, "raman_active": true, "kinetic_energy": "Se 72%, Mg 23%"}, {"frequency_cm-1": 56, "symmetry": "E (⊥ c)", "relative_intensity": 0, "raman_active": true, "kinetic_energy": "Se 74%, Mg 23%"}, {"frequency_cm-1": 100, "symmetry": "A1 (∥ c)", "relative_intensity": 0, "raman_active": true, "kinetic_energy": "Te 47%, Se 40%"}, {"frequency_cm-1": 113, "symmetry": "A1 (∥ c)", "relative_intensity": 0, "raman_active": true, "kinetic_energy": "Se 82%, Mg 17%"}, {"frequency_cm-1": 158, "symmetry": "A1 (∥ c)", "relative_intensity": 0, "raman_active": true, "kinetic_energy": "Se 82%"}, {"frequency_cm-1": 260, "symmetry": "E (⊥ c)", "relative_intensity": 7, "raman_active": true, "kinetic_energy": "Mg 76%, Se 24%", "motion": "stretches Mg–Se"}, {"frequency_cm-1": 261, "symmetry": "E (⊥ c)", "relative_intensity": 1, "raman_active": true, "kinetic_energy": "Mg 77%, Se 22%", "motion": "stretches Mg–Se"}, {"frequency_cm-1": 262, "symmetry": "E (⊥ c)", "relative_intensity": 67, "raman_active": true, "kinetic_energy": "Mg 78%, Se 20%", "motion": "stretches Mg–Se"}, {"frequency_cm-1": 264, "symmetry": "A1 (∥ c)", "relative_intensity": 78, "raman_active": true, "kinetic_energy": "Mg 81%"}, {"frequency_cm-1": 265, "symmetry": "E (⊥ c)", "relative_intensity": 100, "raman_active": true, "kinetic_energy": "Mg 83%", "motion": "stretches Mg–Te"}, {"frequency_cm-1": 301, "symmetry": "A1 (∥ c)", "relative_intensity": 11, "raman_active": true, "kinetic_energy": "Mg 93%", "motion": "stretches Mg–Se"}, {"frequency_cm-1": 315, "symmetry": "A1 (∥ c)", "relative_intensity": 0, "raman_active": true, "kinetic_energy": "Mg 86%", "motion": "stretches Mg–Se"}, {"frequency_cm-1": 331, "symmetry": "A1 (∥ c)", "relative_intensity": 0, "raman_active": true, "kinetic_energy": "Mg 85%", "motion": "stretches Mg–Se"}]}, "structure": {"cell": {"a": 4.278, "c": 42.023}, "sites": [["Mg", "3a", 0, 0, 0], ["Mg", "3a", 0, 0, 0.2403], ["Mg", "3a", 0, 0, 0.4936], ["Mg", "3a", 0, 0, 0.7467], ["Te", "3a", 0, 0, 0.3065], ["Se", "3a", 0, 0, 0.0611], ["Se", "3a", 0, 0, 0.5547], ["Se", "3a", 0, 0, 0.8078]], "relaxed_in": "r²SCAN+rVV10", "starting_structure": "a calculated one, made by putting other elements into a structure from the Materials Project or the Crystallography Open Database and relaxing it with the learned potential PET-OMat"}, "ground_state": {"method": "r²SCAN+rVV10", "program": "dft", "energy_above_hull_meV_per_atom": 37, "magnetic_order": "none"}, "notes_on_the_results": {"notes": ["The Born charges, as means over directions and each element's atoms, are 1.90 for Mg, −1.76 for Te and −1.94 for Se."]}, "run_times": {"this_property": ["r²SCAN+rVV10 finite-difference Γ-point phonons with their ground state (8 atoms, 100 k-points): 35 s on 16 vCPUs (AMD EPYC).", "r²SCAN DFPT permittivity and Born charges with their ground state (8 atoms, 100 k-points, further k-points of its own for the field's response): 15 s on 16 vCPUs (AMD EPYC).", "Together these used 13 vCPU-minutes."]}}